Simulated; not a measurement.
{"formula": "MnNi2Ga2", "space_group": "P-3m1", "property": "electric field gradients and quadrupole couplings", "method": {"name": "r²SCAN", "program": "our DFT code", "known_error": "In our tests on 74 crystals, none a known magnet or with a U, 83 quadrupole couplings lay typically 10% from the measured ones, but small ones can be far off, and in four salts with nearly degenerate d orbitals Fe's Mössbauer splittings were mostly 1.6 to 3 times too large."}, "notes": ["The gradients are for atoms at rest. Vzz is the tensor's principal value of largest size. A coupling is the size of eQVzz/h, for the isotope's tabulated quadrupole moment Q (Stone, IAEA, INDC(NDS)-0833, 2021).", "The gradient at Ni is less sure than the known error says. In our repeats of gradients over 0.3 × 10²¹ V/m² that passed our other checks, our DFT code's and VASP's sizes differed by over a quarter at 17 of 48 sites of Ni and 12 of 44 of Ir, against 4% of all others.", "The gradients are those of the magnetic state, whose order, uneven filling of the orbitals or slight distortion can give a site a gradient or an asymmetry that the structure's symmetry forbids. Where it makes a site's atoms differ, the largest is given. An NQR line leaves out the hyperfine field of that order, which would split it.", "The remaining notes are on the crystal's structure and ground state.", "r²SCAN can give a metal moments that are too large, or that the real one lacks, and can choose the wrong order."], "caution": "Some of these results are doubtful; see the notes after them.", "values": {"sites": {"Mn": {"Vzz_1e21_V_per_m2": 7.24, "asymmetry": 0.0, "isotope": "55Mn", "quadrupole_coupling_size_MHz": 57.8, "highest_NQR_line_MHz": 17.3}, "Ni": {"Vzz_1e21_V_per_m2": 0.6, "asymmetry": 0.0, "isotope": "61Ni", "quadrupole_coupling_size_MHz": 2.36, "highest_NQR_line_MHz": 1.18}, "Ga": {"Vzz_1e21_V_per_m2": -7.03, "asymmetry": 0.0, "Vzz_axis": "along c (towards a neighbouring Ni)", "isotope": "69Ga", "quadrupole_coupling_size_MHz": 29.1, "highest_NQR_line_MHz": 14.5}}}, "structure": {"cell": {"a": 4.066, "c": 4.796}, "sites": [["Mn", "1a", 0, 0, 0], ["Ni", "2d", "1/3", "2/3", 0.1521], ["Ga", "2d", "1/3", "2/3", 0.6516]], "relaxed_in": "r²SCAN", "starting_structure": "a calculated one from the Alexandria database"}, "ground_state": {"method": "r²SCAN", "program": "our DFT code", "energy_above_hull_meV_per_atom": 72, "magnetic_order": "ferromagnetic"}, "notes_on_the_results": {"notes": ["By Löwdin's projections, Ga's p orbital along the axis of Vzz holds 0.93 electrons, and the two across it 0.79 each on average. These counts move charge from anions to cations, so they compare only between sites with like neighbours, and to about 0.03 electron. In our tests an imbalance of under 0.2 electron followed the gradient poorly.", "At Mn and Ni, a coarser mesh of k-points may change the gradient by up to a quarter, or by 0.04 × 10²¹ V/m² where it is small."]}, "run_times": {"this_property": ["Our DFT code, r²SCAN single point with electric field gradients, 2 runs (5 atoms, spin-polarised): 32 s (3,159 k-points) and 52 s (6,174 k-points) on 16 vCPUs (AMD EPYC).", "Our DFT code, r²SCAN single point (5 atoms, 1,440 k-points, spin-polarised): 81 s on 4 vCPUs (AMD EPYC).", "Together these used 28 vCPU-minutes."]}}